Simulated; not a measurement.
{"formula": "C18H20MnN4O8", "space_group": "P-1", "property": "band gap and magnetic moments under pressure", "method": {"name": "r²SCAN+rVV10, from cells of slightly less and more volume with the shape and atoms relaxed, at 0 K", "program": "dft", "known_error": "In our tests of r²SCAN on nine mostly stiff crystals without moments, the gap's dE/d ln V was on average 1.0 eV from the measured one and its dE/dP 7 meV per GPa, though a soft crystal's error per GPa can be many times that, and those tests say nothing of a magnet's slopes."}, "notes": ["Its molecules, chains or layers are only weakly bound to one another, so the modulus, and any slope per GPa, is rough.", "The remaining notes are on the crystal's structure and ground state.", "Without a U, the gap in r²SCAN+rVV10 of a compound with moments on an open d shell can be several times too narrow.", "r²SCAN+rVV10 can choose the wrong magnetic order, or give one to a crystal that really has none."], "caution": "Some of these results are doubtful; see the notes after them.", "structure": {"cell": {"a": 5.222, "b": 9.667, "c": 10.227, "alpha": 68.86, "beta": 75.5, "gamma": 80.28}, "sites": [["N", "2i", 0.2558, 0.7899, 0.0501], ["N", "2i", 0.2693, 0.688, 0.6907], ["H", "2i", 0.0507, 0.2663, 0.1595], ["H", "2i", 0.0948, 0.4008, 0.2322], ["H", "2i", 0.1928, 0.4109, 0.913], ["H", "2i", 0.1662, 0.5816, 0.5708], ["H", "2i", 0.2492, 0.0282, 0.1772], ["H", "2i", 0.2422, 0.0899, 0.4009], ["H", "2i", 0.2808, 0.5464, 0.9695], ["H", "2i", 0.439, 0.1237, 0.0326], ["H", "2i", 0.3859, 0.797, 0.8039], ["H", "2i", 0.5141, 0.6932, 0.3554], ["Mn", "1a", 0, 0, 0], ["C", "2i", 0.0423, 0.637, 0.8096], ["C", "2i", 0.1208, 0.5134, 0.9382], ["C", "2i", 0.1489, 0.1052, 0.67], ["C", "2i", 0.232, 0.6924, 0.1635], ["C", "2i", 0.3046, 0.6535, 0.5706], ["C", "2i", 0.3381, 0.19, 0.5385], ["C", "2i", 0.3682, 0.1631, 0.41], ["C", "2i", 0.4308, 0.7761, 0.7028], ["C", "2i", 0.499, 0.7146, 0.4538], ["O", "2i", 0.0541, 0.9326, 0.3469], ["O", "2i", 0.2242, 0.0757, 0.7864], ["O", "2i", 0.2073, 0.5936, 0.2771], ["O", "2i", 0.2569, 0.0953, 0.078]], "relaxed_in": "r²SCAN+rVV10", "starting_structure": "a measured one from the Crystallography Open Database"}, "values": {"gap_slope_with_pressure_meV_per_GPa": 19.0, "gap_slope_with_log_volume_eV": -0.3, "least_direct_gap_slope_with_log_volume_eV": -0.4, "log_moment_slope_with_log_volume": -0.02, "hydrostatic_bulk_modulus_GPa": 15.8}, "ground_state": {"method": "r²SCAN+rVV10", "program": "dft", "energy_above_hull_meV_per_atom": 185, "band_gap_eV": 0.7, "magnetic_order": "ferromagnetic", "kind_of_order_is_decided_in_this_method": false}, "notes_on_the_results": {"notes": ["With 2% less and more volume (steps of 0.02 in ln V), and the shape and atoms relaxed, in the same magnetic order, the pressure changes by +0.35 and −0.29 GPa, which is a bulk modulus of 15.8 GPa. Each 1% of volume changes a by 0.38%, b by 0.40% and c by 0.14%, and the angles too.", "The r²SCAN+rVV10 gap changes by +4 meV when squeezed and by −9 meV when stretched, so dE/d ln V is −0.30 eV and dE/dP is 19.0 meV per GPa. The two sides differ, so that slope is rough.", "The least direct gap changes by +6 meV when squeezed and by −10 meV when stretched, so its dE/d ln V is −0.40 eV and its dE/dP is 25.5 meV per GPa.", "The integral of the spin density's size, which is 0.10 μB per atom, changes by +0.04% when squeezed and by −0.04% when stretched, so d ln m/d ln V is −0.02. The net moment doesn't change.", "A slope of under 1 eV in the volume is within the method's error, so even its sign is unsure.", "The remaining notes are on the crystal's structure and ground state.", "Its volume ends 7% smaller than in the measured structure from which it began. The calculation leaves out thermal and zero-point expansion.", "The magnetic order is undecided, since the lowest states are too close to rank with confidence."]}, "run_times": {"this_property": ["r²SCAN+rVV10 relaxation in a fixed cell, 11 runs (51 atoms, 96 k-points, spin-polarised): from 52 s (1 step) to 3.9 min (10 steps) on 16 vCPUs (AMD EPYC), summing to 24 min.", "r²SCAN+rVV10 single point with band energies, 3 runs (51 atoms, 96 k-points, bands at 50 k-points, spin-polarised): 43 to 54 s each on 16 vCPUs (AMD EPYC), summing to 2.4 min.", "Together these used 7.0 vCPU-hours."]}}